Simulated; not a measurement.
{"formula": "C9H10ClNO5S", "space_group": "P-1", "property": "orbital make-up of the electronic states", "method": {"name": "r²SCAN+rVV10, with Löwdin's projections of the states", "program": "our DFT code", "known_error": "In our tests on 61 crystals, our DFT code and VASP agreed within 0.05 eV on a centre and 1 point on a share nine times in ten, but another choice of orbitals often changes a share by 10 to 60% of itself, and typically moves a centre by 0.1 eV, or by 0.3 for an early metal's d and 0.7 for a metal's p."}, "notes": ["Our DFT code projects the states on free atoms' orbitals, made orthogonal by Löwdin's method, and our own script averages over energy, so counts and shares are approximate.", "A shell's centre is the mean energy of the middle 80% of its filled states, over all its element's atoms, and its marks are the means around their 10% and 90% points. Its count includes its share of the bonds, so a formally empty shell has one too.", "What a shell has below the lowest energy that is counted, as in the 2s bands of N, O and F, is left out, so its count can be short.", "Energies are from the valence-band top, and states are counted down to −12 eV. A shell may have gaps between its marks, so its centre is a mean and needn't be a level. Weight in a distant band can pull a mark far out, and the centre too.", "The shares of the highest filled and the lowest empty state are means over any states that are degenerate with them. Those within 0.3 eV can differ, since a flatter band nearby can outweigh that state.", "The rest of the states lies in shells that aren't named, such as most elements' outer s, or in no orbital, as between the atoms."], "caution": "The crystal's structure or ground state is in some doubt; see the notes after the results.", "values": {"filled_shells": {"C 2p": {"electrons_per_atom": 2.7, "centre_eV": -4.97, "lower_mark_eV": -9.1, "upper_mark_eV": -1.4}, "H 1s": {"electrons_per_atom": 0.6, "centre_eV": -5.47, "lower_mark_eV": -9.6, "upper_mark_eV": -3.3}, "O 2p": {"electrons_per_atom": 4.6, "centre_eV": -3.57, "lower_mark_eV": -8.3, "upper_mark_eV": -0.9}, "N 2p": {"electrons_per_atom": 1.8, "centre_eV": -8.16, "lower_mark_eV": -8.7, "upper_mark_eV": -6.7}, "S 3p": {"electrons_per_atom": 2.7, "centre_eV": -4.19, "lower_mark_eV": -6.4, "upper_mark_eV": -0.2}, "Cl 3p": {"electrons_per_atom": 5.0, "centre_eV": -3.02, "lower_mark_eV": -6.4, "upper_mark_eV": -0.8}}, "shares_within_0.3_eV_of_the_valence_band_top_percent": {"O 2p": 51, "S 3p": 23, "C 2p": 11, "H 1s": 4, "Cl 3p": 1, "the rest": 9}, "shares_within_0.3_eV_of_the_conduction_band_bottom_percent": {"O 2p": 42, "C 2p": 32, "N 2p": 23, "the rest": 3}, "shares_of_the_highest_filled_state_percent": {"O 2p": 48, "S 3p": 26, "C 2p": 12, "H 1s": 3, "Cl 3p": 1, "the rest": 9}, "shares_of_the_lowest_empty_state_percent": {"O 2p": 40, "C 2p": 34, "N 2p": 22, "Cl 3p": 1, "the rest": 3}}, "structure": {"cell": {"a": 5.39, "b": 10.299, "c": 10.427, "alpha": 74.06, "beta": 80.21, "gamma": 83.88}, "sites": [["C", "2i", 0.0839, 0.3584, 0.399], ["C", "2i", 0.0969, 0.8734, 0.4171], ["C", "2i", 0.1004, 0.1855, 0.6107], ["C", "2i", 0.1106, 0.7073, 0.6265], ["C", "2i", 0.185, 0.4861, 0.3058], ["C", "2i", 0.1863, 0.302, 0.5184], ["C", "2i", 0.204, 0.8225, 0.5339], ["C", "2i", 0.2605, 0.8459, 0.0045], ["C", "2i", 0.3314, 0.3284, 0.9976], ["H", "2i", 0.1575, 0.9264, 0.0447], ["H", "2i", 0.183, 0.144, 0.702], ["H", "2i", 0.1593, 0.372, 0.9566], ["H", "2i", 0.1635, 0.7523, 0.0406], ["H", "2i", 0.2919, 0.2929, 0.1071], ["H", "2i", 0.2953, 0.8783, 0.8946], ["H", "2i", 0.3352, 0.3525, 0.539], ["H", "2i", 0.3567, 0.8715, 0.5527], ["H", "2i", 0.3831, 0.6334, 0.297], ["H", "2i", 0.4775, 0.4009, 0.9653], ["O", "2i", 0.0973, 0.0425, 0.2189], ["O", "2i", 0.1518, 0.5276, 0.1882], ["O", "2i", 0.3157, 0.5479, 0.3647], ["O", "2i", 0.3858, 0.0386, 0.341], ["O", "2i", 0.5, 0.7665, 0.2178], ["N", "2i", 0.2008, 0.9932, 0.319], ["S", "2i", 0.4415, 0.184, 0.9351], ["Cl", "2i", 0.253, 0.6506, 0.7698]], "relaxed_in": "r²SCAN+rVV10", "starting_structure": "a measured one from the Crystallography Open Database"}, "ground_state": {"method": "r²SCAN+rVV10", "program": "our DFT code", "energy_above_hull_meV_per_atom": 357, "magnetic_order": "none"}, "notes_on_the_results": {"notes": ["The remaining notes are on the crystal's structure and ground state.", "In our tests on crystals of molecules, so narrow a gap in r²SCAN+rVV10 was typically 25 to 40% narrower than HSE06's, which may itself be too narrow."]}, "run_times": {"this_property": ["Our DFT code, r²SCAN+rVV10 single point with density of states (54 atoms, 45 k-points, 396-point k-mesh for the density of states): 3.3 min on 16 vCPUs (Intel Xeon)."]}}